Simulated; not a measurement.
{"film": "amorphous In–Ga oxide (In:Ga = 1:5)", "defect": "one H in an oxygen vacancy", "method": "Plane-wave PAW DFT in VASP 6.6.1, with the potentials In_d, Ga_d_GW, Zn, O and H, at 450 eV, in a periodic amorphous cell of about 72 metal atoms, made self-consistent at the one k-point (¼, ¼, ¼). Each run begins with a rough one in PBEsol, which in a charged cell gives a BRMIX warning, as it starts from neutral atoms. Every run is a single point at a structure that r²SCAN relaxed in our DFT code, in a cell that a learned potential had quenched. A defect's structure is a minimum from a search about one site. It needn't be the lowest there, nor its charge the stable one. The cell has one defect for about 100 O, and a uniform background cancels any charge. Its O are matched to the perfect film's by the least movement, which also names any vacant site, and a distance from the defect is from the nearest of that site and its H. r²SCAN and LAK are meta-GGAs, and HSE06 is a screened hybrid. A hyperfine coupling, as ESR or ENDOR sees it, is between the cell's one unpaired electron and a nucleus, with the atoms at rest, scalar relativity and no spin–orbit coupling. It has an isotropic (Fermi contact) part and a dipolar one, and its principal values include both. The core's polarisation is included for O, and left out for the metals. The nuclear g-factors are 5.586 for ¹H, −0.758 for ¹⁷O, 1.231 for ¹¹⁵In, 1.344 for ⁶⁹Ga and 0.350 for ⁶⁷Zn, from PySCF's table. An atom's spin is that within its own sphere, so the atoms' spins add up to less than one, and H's small sphere holds only about 37% of a neutral H atom's. The spread is the share of the atoms over which the spin lies, by the participation ratio of their spins' sizes. The pattern's standard deviation is that in field of all the ESR lines together, resolved splittings included, from the couplings of all the cell's In, Ga and H, taken as those isotopes, over all directions, at a g of 2 and in a much greater field. It isn't one line's width, and where one nucleus gives most of it, ESR may see separate lines. In, Ga and Zn count as bonded to O within 2.65, 2.35 and 2.5 Å, and to H within 2.45, 2.2 and 2.25, and H to O within 1.3.", "film's_making": "The film is modelled by 8 cubic, periodic and stoichiometric cells of 180 atoms, with no surface and no hydrogen of their own. A learned potential cooled each from a melt, at 10 K/ps from 1,900 to 700 K, at no pressure. r²SCAN relaxed the cells to zero pressure, though a cube keeps a shear stress of about 1 GPa, and aged them: it put a vacancy (neutral, and +2) or a proton at each O, or a hydride beside each metal atom, relaxed, undid that and relaxed again, and kept any form that was over 0.04 eV lower with no O–O or metal–metal bond. A wider search can still find lower ones. A sputtered or ALD film isn't made so, and its structure may differ.", "known_errors": "Such a form is almost never the stable one, and many sites have none. Of about 2,100, 99% lay over the mean of the two neighbouring charges in HSE06, and a neutral H atom by 1.7 to 3.2 eV. In eight small radicals in r²SCAN, each element's largest principal values were on average within 3% of those of PySCF with all electrons. In another, whose spin lies in a p orbital of O, r²SCAN's isotropic part there was 50% too large, and HSE06's 4%. At a Zn with spin in its d shell, the core's term that is left out can exceed the isotropic coupling. In six defects' cells in r²SCAN, four k-points moved the largest isotropic coupling by at most 3%, though in three the gap closed, so a larger cell, which wasn't tried, might not hold the electron so. LAK's and HSE06's values are at r²SCAN's structure, and would differ at their own. No second code has repeated a film.", "lab_check": "Against the largest principal values at ten nuclei, of interstitial Zn in ZnSe, H in CaF₂, muonium in MgO and the radicals ZnH, GaO and InO, HSE06's median miss was 5%, with eight within 30%, which passes our bars of 15% and three quarters. r²SCAN's was 5%, and LAK's 6%. But the only Ga and In among them, in GaO and InO, were 46 and 68% too small in HSE06, 30 and 44% in r²SCAN, and 10 and 12% in LAK. We found no measured coupling of a vacancy, or in a film.", "series": "Hyperfine couplings: single H atoms in oxygen vacancies in amorphous In–Ga oxide (In:Ga = 1:5)", "cell": {"name": "cell 8, site 93", "atoms_with_no_defect": "In12 Ga60 O108", "side_Å": 12.98, "film's_density_g/cm³": 5.5}, "charge": "0", "hydrogen_is": "H on metal", "metals_about_the_vacant_site_in_the_perfect_film": "InGa2", "atoms_within_4_Å_of_the_defect_or_described_below,_by_their_numbers_in_this_cell,_xyz_in_Å": "the vacant site: 0.08 -0.41 -0.04; H 179: 0.00 0.00 0.00; Ga 16: -1.12 0.98 0.67; In 2: -0.96 -1.93 0.36; Ga 21: 1.13 -1.97 -1.31; O 148: -2.17 -0.51 1.29; O 157: 0.64 2.71 0.18; O 103: 1.69 0.60 2.26; O 137: -1.95 2.09 -0.53; O 123: 1.80 1.27 -1.95; O 85: 0.33 -2.32 2.18; O 90: -0.81 1.92 2.23; O 113: 2.87 -1.44 -1.00; O 127: -2.43 -1.49 -1.56; O 76: 0.81 -1.43 -2.98; Ga 40: 0.76 -0.70 3.09; O 112: -0.74 0.82 -3.38; Ga 67: 3.30 0.35 -1.40; Ga 52: 0.65 2.98 1.99; Ga 15: -0.70 3.48 -0.92; O 143: 0.81 -3.82 -1.23; O 107: 3.39 1.53 0.08; Ga 17: 2.26 2.80 -0.96; In 0: -1.22 -1.30 -3.44; O 105: -0.95 -0.24 3.77; Ga 30: 3.42 0.73 1.78; O 168: -2.06 -3.69 0.11", "about_this_form": ["A wider search in r²SCAN has since found a lower form at this site and charge."], "electrons": "one more than O²⁻, OH⁻, H⁻ and H₂ need", "energy_over_the_mean_of_the_two_neighbouring_charges'_forms_in_HSE06_in_dft,_which_is_positive_if_this_form_is_never_the_stable_one_eV": 1.24, "spin's_spread": {"r²SCAN": 0.048, "LAK": 0.045, "HSE06": 0.044}, "atom_with_the_most_spin_in_its_sphere": {"r²SCAN": "Ga 21", "LAK": "Ga 21", "HSE06": "In 2"}, "nuclei,_which_are_any_H_and_the_atoms_with_the_most_spin_or_contact_density": [{"nucleus": "¹H of atom 179", "neighbours_(and_how_many_O_each_metal_has)": "Ga at 1.63 Å (3 O), In at 2.19 Å (4 O); nearest O at 2.57 and 2.79 Å", "spin_in_s,_p_and_d": {"r²SCAN": "0.046 0.003 0.000", "LAK": "0.040 0.003 0.000", "HSE06": "0.044 0.003 0.000"}, "isotropic_coupling_MHz": {"r²SCAN": 180, "LAK": 159, "HSE06": 168}, "principal_values_MHz": {"r²SCAN": [172, 173, 195], "LAK": [150, 151, 174], "HSE06": [160, 161, 184]}}, {"nucleus": "⁶⁹Ga of atom 21", "neighbours": "O at 1.78, 1.84 and 1.87 Å; nearest metal In at 2.67 Å", "from_the_defect_Å": 2.27, "in_the_perfect_film": "O at 1.80, 1.82, 1.84 and 1.90 Å; nearest metal In at 2.93 Å", "moved_from_there_Å": 0.74, "spin_in_s,_p_and_d": {"r²SCAN": "0.059 0.089 0.013", "LAK": "0.064 0.096 0.012", "HSE06": "0.060 0.093 0.014"}, "isotropic_coupling_MHz": {"r²SCAN": 1114, "LAK": 1191, "HSE06": 1122}, "principal_values_MHz": {"r²SCAN": [1052, 1053, 1237], "LAK": [1121, 1123, 1328], "HSE06": [1058, 1060, 1249]}}, {"nucleus": "¹¹⁵In of atom 2", "neighbours": "O at 2.08, 2.10, 2.27 and 2.46 Å; H at 2.19 Å; nearest metal Ga at 2.67 Å", "from_the_defect_Å": 1.89, "in_the_perfect_film": "O at 2.07, 2.13, 2.14, 2.14 and 2.16 Å; nearest metal Ga at 2.93 Å", "moved_from_there_Å": 0.4, "spin_in_s,_p_and_d": {"r²SCAN": "0.080 0.063 0.012", "LAK": "0.084 0.073 0.010", "HSE06": "0.094 0.067 0.013"}, "isotropic_coupling_MHz": {"r²SCAN": 2486, "LAK": 2385, "HSE06": 2628}, "principal_values_MHz": {"r²SCAN": [2412, 2414, 2632], "LAK": [2305, 2307, 2544], "HSE06": [2547, 2550, 2786]}}, {"nucleus": "¹⁷O of atom 143", "neighbours_(and_how_many_O_each_metal_has)": "Ga at 1.86 Å (4 O), Ga at 1.87 Å (3 O), Ga at 1.99 Å (4 O)", "from_the_defect_Å": 3.68, "in_the_perfect_film": "Ga at 1.82 Å (4 O), Ga at 1.90 Å (4 O), In at 2.14 Å (5 O)", "moved_from_there_Å": 1.15, "spin_in_s,_p_and_d": {"r²SCAN": "0.009 0.082 0.000", "LAK": "0.009 0.085 0.000", "HSE06": "0.009 0.079 0.000"}, "isotropic_coupling_MHz": {"r²SCAN": -78, "LAK": -84, "HSE06": -77}, "principal_values_MHz": {"r²SCAN": [-61, -62, -111], "LAK": [-68, -68, -116], "HSE06": [-60, -61, -109]}}, {"nucleus": "⁶⁹Ga of atom 16", "neighbours": "O at 1.83, 1.84 and 1.93 Å; H at 1.63 Å; nearest metal In at 2.93 Å", "from_the_defect_Å": 1.63, "in_the_perfect_film": "O at 1.84, 1.85, 1.87 and 1.91 Å; nearest metal In at 3.04 Å", "moved_from_there_Å": 0.16, "spin_in_s,_p_and_d": {"r²SCAN": "0.025 0.040 0.008", "LAK": "0.025 0.039 0.007", "HSE06": "0.026 0.041 0.007"}, "isotropic_coupling_MHz": {"r²SCAN": 467, "LAK": 458, "HSE06": 470}, "principal_values_MHz": {"r²SCAN": [440, 441, 521], "LAK": [431, 432, 510], "HSE06": [443, 444, 525]}}, {"nucleus": "¹⁷O of atom 76", "neighbours_(and_how_many_O_each_metal_has)": "Ga at 1.78 Å (3 O), In at 2.09 Å (6 O), In at 2.19 Å (6 O)", "from_the_defect_Å": 3.19, "in_the_perfect_film": "Ga at 1.80 Å (4 O), In at 2.11 Å (6 O), In at 2.18 Å (6 O)", "moved_from_there_Å": 0.15, "spin_in_s,_p_and_d": {"r²SCAN": "0.002 0.044 0.000", "LAK": "0.002 0.046 0.000", "HSE06": "0.002 0.042 0.000"}, "isotropic_coupling_MHz": {"r²SCAN": -13.8, "HSE06": -12.1}, "principal_values_MHz": {"r²SCAN": [-4.5, -4.9, -32.0], "LAK": [-7.1, -7.6, -34.0], "HSE06": [-3.2, -3.7, -29.3]}}, {"nucleus": "¹¹⁵In of atom 0", "neighbours": "O at 2.09, 2.12, 2.17, 2.22, 2.24 and 2.32 Å; nearest metal Ga at 3.21 Å", "from_the_defect_Å": 3.74, "in_the_perfect_film": "O at 2.11, 2.14, 2.17, 2.17, 2.20 and 2.35 Å; nearest metal Ga at 3.17 Å", "moved_from_there_Å": 0.1, "spin_in_s,_p_and_d": {"r²SCAN": "-0.001 -0.001 0.000", "LAK": "-0.001 -0.001 0.000", "HSE06": "-0.001 -0.001 0.000"}, "isotropic_coupling_MHz": {"r²SCAN": -22.6, "LAK": -23.9, "HSE06": -22.4}, "principal_values_MHz": {"r²SCAN": [-22.2, -22.5, -23.1], "LAK": [-23.3, -23.7, -24.7], "HSE06": [-22.0, -22.2, -23.0]}}], "ESR_pattern's_standard_deviation_mT": {"whole": {"r²SCAN": 259.9, "LAK": 250.4, "HSE06": 274.3}, "without_the_nucleus_that_adds_most": {"r²SCAN": 48.6, "LAK": 51.3, "HSE06": 48.9}}, "run_times": ["r²SCAN single point with spin, and hyperfine couplings, in VASP (180 atoms): 2,250 s on 16 vCPUs (AMD EPYC).", "LAK single point with spin, and hyperfine couplings, in VASP (180 atoms): 2,071 s on 16 vCPUs (Intel Xeon).", "HSE06 single point with spin, and hyperfine couplings, in VASP (180 atoms): 4,971 s on 32 vCPUs (AMD EPYC)."]}